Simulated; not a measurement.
{"formula": "Bi3PSe3", "space_group": "P2_1/m", "property": "refractive index and optical absorption", "method": {"name": "r²SCAN with spin–orbit coupling, by independent particles, with the shift that would give HSE06's gap without the coupling, and without excitons, local fields or phonons", "program": "dft"}, "notes": ["Optical spectrum by independent particles, in the DFT code with r²SCAN and spin–orbit coupling, on the structure that r²SCAN+rVV10 relaxed, without excitons, local fields or phonons. Each transition is smeared by 0.1 eV, which limits how well an onset is placed.", "The remaining notes are on the crystal's structure and ground state.", "The ground state's two gaps alone don't show whether spin–orbit coupling has inverted the bands.", "Without spin–orbit coupling, the gap in r²SCAN+rVV10 of a compound of Pb, Bi or Po can be far wider than the real one, as it is in PbTe and Bi₂Te₃.", "With spin–orbit coupling a gap in r²SCAN+rVV10 is usually too narrow, unless the bands are inverted, so it needn't be nearer the real one than the gap without."], "caution": "Some of these results are doubtful; see the notes after them.", "structure": {"cell": {"a": 8.315, "b": 4.148, "c": 11.948, "beta": 98.57}, "sites": [["Bi", "2e", 0.083, 0.25, 0.356], ["Bi", "2e", 0.232, 0.25, 0.8878], ["Bi", "2e", 0.5999, 0.25, 0.3575], ["P", "2e", 0.18, 0.25, 0.6546], ["Se", "2e", 0.03, 0.25, 0.1307], ["Se", "2e", 0.5267, 0.25, 0.1263], ["Se", "2e", 0.6774, 0.25, 0.6215]], "relaxed_in": "r²SCAN+rVV10", "starting_structure": "a calculated one from the Alexandria database"}, "values": {"refractive_index_at_589_nm": null, "onset_of_direct_absorption_at_1_per_μm_eV": null}, "ground_state": {"method": "r²SCAN+rVV10", "program": "dft", "energy_above_hull_meV_per_atom": 69, "magnetic_order": "none"}, "notes_on_the_results": {"notes": ["Since the unshifted direct gap with the coupling is so narrow, none of the figures in these notes is given as a value.", "Every transition is moved up by 0.13 eV, which without the coupling would make the least direct gap 0.86 eV, as in HSE06. The coupling narrows r²SCAN's least direct gap by 0.60 eV, to 0.14 eV, which the shift makes 0.27 eV. It narrows r²SCAN's band gap by 0.59 eV, and the same change turns the 0.85 eV in HSE06 into 0.26 eV.", "Averaged over polarisations, absorption reaches 1 per μm (10⁴ cm⁻¹) at 0.30 eV, which is 0.04 eV above the band gap of 0.26 eV, and 10 per μm at 0.85 eV. At 589 nm (2.10 eV) it is 73 per μm.", "Some polarisation reaches 1 per μm at 0.27 eV, and at 0.56 eV all of them do, a spread of 0.29 eV. The first polarisation lies along b and the last along c, 90° apart.", "Up to 7 eV, the mean ε₂, smoothed by 0.1 eV, has a peak of 32 at 1.8 eV.", "With the ions held, the mean permittivity is 31.37 in the static limit, for a long-wave index of 5.60 and a birefringence of 2.333. At 589 nm the mean refractive index is 3.97 (4.01 along b, 4.13 nearly perpendicular to the bc plane and 4.10 at 5° from c), with a birefringence of 0.118. That photon's energy lies above the direct gap, so the index there is the real part of a complex one, and can change fast with the wavelength. The mean index doesn't rise from 656 nm to 486, where it is 4.52 and 3.17, so it has no Abbe number.", "Sunlight (AM1.5G) offers 69.0 mA/cm² above the band gap of 0.26 eV, of which a film 500 nm thick on a mirror, with no reflection at its front, absorbs 68.6. With only the radiative loss of a perfect absorber with that gap, the film's efficiency would be 3.4%.", "Without the coupling, by the same functional and shift, absorption would reach 1 per μm at 0.91 eV, which is 0.06 eV above its band gap of 0.85 eV; the spread between polarisations would be 0.31 eV; at 589 nm the absorption would be 73 per μm and the index 5.12; the film's efficiency would be 26.7%.", "Local fields would lower the index and the absorption most for light polarised perpendicular to its layers. With the coupling the unshifted direct gap is under 0.15 eV. In this sum one k-point at so narrow a gap stands for its whole cell of the mesh, or is missed, so the absorption near the edge and the permittivity can be out several times over.", "The remaining notes are on the crystal's structure and ground state.", "The crystal's relaxation moved far from the starting structure."], "on_the_method": {"known_error": "Our tests don't cover a spectrum that fails its checks."}}, "run_times": {"this_property": ["r²SCAN single point (14 atoms, 24 k-points): 13 s on 4 vCPUs (AMD EPYC).", "r²SCAN single point (14 atoms, 100 k-points): 10 s on 16 vCPUs (AMD EPYC).", "r²SCAN single point with band energies, 4 runs (14 atoms, 60 k-points): from 10 s (bands at 26 k-points) to 21 s (bands at 60 k-points) on 16 vCPUs, summing to 64 s.", "HSE06 single point with band energies (14 atoms, 48 k-points, bands at 10 k-points): 37 s on 32 vCPUs (AMD EPYC).", "r²SCAN+SOC single point with band energies (14 atoms, 40 k-points, with a search for the band edges over many further k-points): 30 s on 16 vCPUs (AMD EPYC).", "r²SCAN+SOC ground state and band symmetries (14 atoms, 96 k-points): 4.2 min on 16 vCPUs (AMD EPYC).", "r²SCAN+SOC single point with independent-particle optics (14 atoms, 72 k-points, 576-point k-mesh for the optics, 340 bands): 9.6 min on 16 vCPUs (AMD EPYC).", "r²SCAN single point with independent-particle optics (14 atoms, 72 k-points, 576-point k-mesh for the optics, 170 bands): 57 s on 16 vCPUs (AMD EPYC).", "r²SCAN single point with independent-particle optics (14 atoms, 84 k-points, 42-point k-mesh for the optics, 170 bands, k·p interpolation between the k-points): 1.8 min on 4 vCPUs (Intel Xeon).", "Together these used 4.9 vCPU-hours."]}}